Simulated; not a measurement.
{"formula": "Cu2PS4", "space_group": "I-42m", "property": "Bader charges", "method": {"name": "r²SCAN, with Bader's analysis of the density", "program": "our DFT code", "known_error": "In our tests on over 100 crystals, our DFT code's and VASP's mean charges of an element differed by 0.01 e in the median, and by about 0.3 e at most, in perchlorates, where our DFT code's match a calculation with all the electrons."}, "notes": ["A Bader charge is not an oxidation state: in a salt it's usually smaller, and in an alloy it also counts how the atoms share the space.", "Our own script averages the atoms' charges, and gives any maximum of the density on a bond between two like atoms of a non-metal or metalloid to those atoms.", "Electrons between the atoms, as in an electride, count as an atom's unless the density has a maximum there."], "caution": "The crystal's structure or ground state is in some doubt; see the notes after the results.", "values": {"mean_charges_e": {"Cu": 0.64, "P": 1.46, "S": -0.68}, "mean_basin_volumes_Å3": {"Cu": 13.3, "P": 10.5, "S": 24.8}}, "structure": {"cell": {"a": 5.531, "c": 8.917}, "sites": [["Cu", "4d", 0, 0.5, 0.25], ["P", "2a", 0, 0, 0], ["S", "8i", 0.2238, 0.2238, 0.1214]], "relaxed_in": "r²SCAN", "starting_structure": "a calculated one from the Alexandria database"}, "ground_state": {"method": "r²SCAN", "program": "our DFT code", "energy_above_hull_meV_per_atom": 0, "magnetic_order": "ferromagnetic"}, "notes_on_the_results": {"notes": ["The remaining notes are on the crystal's structure and ground state.", "DFT often gives a metal weak moments that the real one lacks, so this one's may not be real."]}, "run_times": {"this_property": ["Our DFT code, r²SCAN single point with Bader charges (7 atoms, 9×9×9 k-mesh, spin-polarised): 72 s on 4 vCPUs (AMD EPYC)."]}}